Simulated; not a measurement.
{"formula": "Ge2SiS6", "space_group": "Ibam", "property": "band gap under pressure", "method": {"name": "r²SCAN, from cells of slightly less and more volume with the shape and atoms relaxed, at 0 K", "program": "dft", "known_error": "In our tests of r²SCAN on nine mostly stiff crystals without moments, the gap's dE/d ln V was on average 1.0 eV from the measured one and its dE/dP 7 meV per GPa, though a soft crystal's error per GPa can be many times that."}, "notes": ["The remaining notes are on the crystal's structure and ground state.", "The gap in r²SCAN is typically 20 to 30% too narrow, by our tests."], "caution": "Some of these results are doubtful; see the notes after them.", "values": {"gap_slope_with_pressure_meV_per_GPa": 54.0, "gap_slope_with_log_volume_eV": -1.55, "least_direct_gap_slope_with_log_volume_eV": null, "hydrostatic_bulk_modulus_GPa": 28.7}, "structure": {"cell": {"a": 5.983, "b": 12.701, "c": 11.409}, "sites": [["Ge", "8j", 0.0899, 0.1688, 0], ["Si", "4a", 0, 0, 0.25], ["S", "8j", 0.2175, 0.3344, 0], ["S", "16k", 0.2416, 0.0902, 0.1565]], "relaxed_in": "r²SCAN", "starting_structure": "a calculated one from the Alexandria database"}, "ground_state": {"method": "r²SCAN", "program": "dft", "energy_above_hull_meV_per_atom": 52, "band_gap_eV": 1.99, "magnetic_order": "none"}, "notes_on_the_results": {"notes": ["With 2% less and more volume (steps of 0.02 in ln V), and the shape and atoms relaxed, the pressure changes by +0.60 and −0.55 GPa, which is a bulk modulus of 28.7 GPa. Each 1% of volume changes a by 0.37%, b by 0.43% and c by 0.20%.", "The r²SCAN gap changes by +30 meV when squeezed and by −32 meV when stretched, so dE/d ln V is −1.55 eV and dE/dP is 54.0 meV per GPa.", "The least direct gap changes by −1 meV when squeezed and by −19 meV when stretched. Those make no single slope. The squeezed side alone gives a dE/d ln V of 0.04 eV and the stretched side −0.93, and neither counts as a result.", "A small strain leads to a lower energy, so the structure may be unstable, and these results are for it with its symmetry kept.", "The remaining notes are on the crystal's structure and ground state.", "The crystal's relaxation began in space group C2/c with 18 atoms in the primitive cell, and ended within 0.03 Å of the higher symmetry of space group Ibam."]}, "run_times": {"this_property": ["r²SCAN relaxation in a fixed cell, 9 runs (18 atoms, 90 k-points): from 11 s (1 step) to 31 s (7 steps) on 16 vCPUs (AMD EPYC), summing to 3.1 min.", "r²SCAN single point with band energies, 3 runs (18 atoms, 24 k-points, bands at 53 k-points): 11 to 13 s each on 16 vCPUs (AMD EPYC), summing to 36 s.", "Together these used 59 vCPU-minutes."]}}